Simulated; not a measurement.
{"material": "amorphous SiO₂/largely crystalline HfO₂ with an oxide layer of 50% Lu and 50% Sr", "family": "dipole layers between amorphous silica and largely crystalline hafnia", "design": {"dopant": "Sr", "codopant": "Lu", "share": 50}, "added_cations_1e14_per_cm2": {"Lu": 3.63, "Sr": 3.63}, "method": "Learned potentials made this structure. NEP89 quenched the two films, and PET-MAD relaxed them, and then, with every mass set to 25 u, melted the middle of the stack at 5000 K, held it at 3200 K for 4.5 ps, cooled it to 1400 K in 9 ps and then to 100 K, and relaxed it. r²SCAN at 500 eV (PAW, Γ point, dipole correction) then relaxed it for up to 12 steps, towards 0.12 eV/Å. Atoms tagged 0 stayed where the potentials put them, and those tagged 2 moved as one body. The undoped stacks' and crystalline oxides' values were calculated beforehand in the DFT code, with the same PAW files. A threshold shift is the vacuum step of a blank, which is the same stack with a layer of HfO₂, less this stack's.", "check_against_measurements": "This method missed its check: for six elements, differences between mean shifts were 0.32 V off, where 0.25 was allowed and predicting no change gives 0.44. That supports a large change's direction, and not its size. The other quantities are unchecked. No measured shift was compared for Lu. Measured with Sr alone, in other stacks: the most negative of five caps of unknown dose (Kirsch et al., Applied Physics Letters, 2008), whose shifts were 0.25 to 0.6 V in size (Sivasubramani et al., VLSI Symposium 2007).", "limits": "There is no silicon channel, gate metal or fixed charge, and the layer was put at the interface by hand. The potentials have no explicit long-range electrostatics. PET-MAD's energies favour large dipoles more than r²SCAN's do, so it probably exaggerates differences between layers. The slab's free faces can set its gap. The melt's height is fixed by an assumed volume for each oxide, which the added thickness mostly repeats.", "note": "This is one small glass. Its step scatters from glass to glass by 0.6 to 1.2 V, depending on the layer, so only the mean of many is a prediction. A state's shares are as the DFT code divides it among the atoms, and another division would give other shares.", "zero_of_the_shifts": "The blank only adds HfO₂ to HfO₂, which should shift nothing, yet its vacuum step lies 0.26 ± 0.05 V from that of the stack with no layer, for an unknown cause. So the zero of these shifts is unsure by about that much, and those from the blank were mostly more negative than the measured ones.", "threshold_shift_of_all_cells_V": {"mean": -0.801, "standard_error": 0.08, "cells": 128, "mean_from_the_stack_with_no_layer": -0.537}, "r2SCAN": {"vacuum_step_hafnia_less_silica_eV": 0.224, "slab_gap_eV": 3.663, "highest_filled_state_shares": {"O": 0.92, "Si": 0.02, "Hf": 0.03, "Lu": 0.03, "Sr": 0.0}, "lowest_empty_state_shares": {"O": 0.69, "Si": 0.24, "Hf": 0.0, "Lu": 0.02, "Sr": 0.04}, "threshold_shift_V": -0.771, "largest_force_left_eV_per_angstrom": 0.063, "dopants": {"Lu": {"effective_coordination_number": 5.49, "oxygen_bond_angstrom": 2.221, "share_of_its_oxygens_on_Si": 0.45, "share_of_its_oxygens_on_Hf": 0.64}, "Sr": {"effective_coordination_number": 4.57, "oxygen_bond_angstrom": 2.493, "share_of_its_oxygens_on_Si": 0.75, "share_of_its_oxygens_on_Hf": 0.4}}, "Si_O_Si_bridges": 39, "oxygens_on_one_Si": 18, "O_O_bonds": 0}, "structure_from_the_learned_potentials": {"cell_angstrom": [10.5, 10.5, 29.0], "elements": "O O Si Si O O O O O Si O O O Si Si Si O O Si O Si O O Si O Si O Si O O O O O O O Si Si O Si O Si Si Si O O O Si Si O Si O O O O Si O O Si O O O O O O Si O O O O O Si O Hf O O O O Hf Hf Hf O O O O O Hf O Hf O Hf O O O O Hf Hf O O Hf O O O Hf Hf Hf O O O O Hf O O Hf O O Hf Hf O O O O O O O O Hf O Hf O O O O Hf O O O Hf Hf O Hf O O Hf O Lu O Sr Lu O Lu O O O O O O Sr Sr Lu Sr O O", "tags": "010111000101001111101011001110110110000000100001010000011011101101010011221212221111212121112222121211121222112221121122122111121112122122211212111111111111111111", "positions_angstrom": [[4.548, 9.423, 6.238], [9.818, 3.411, 9.359], [1.286, 8.733, 8.848], [0.357, 2.202, 9.796], [0.132, 9.394, 12.478], [3.68, 0.307, 10.221], [8.358, 1.677, 8.409], [8.595, 7.397, 7.702], [8.01, 4.345, 7.514], [4.767, 6.551, 10.175], [7.079, 8.586, 5.749], [10.228, 0.972, 10.7], [4.397, 6.359, 8.625], [4.321, 5.8, 7.129], [3.187, 7.349, 14.694], [1.194, 9.353, 13.789], [9.324, 8.996, 10.087], [5.95, 5.438, 10.71], [10.145, 5.82, 15.44], [0.946, 1.65, 8.391], [9.322, 7.597, 9.164], [2.76, 8.645, 8.16], [5.993, 1.482, 9.683], [7.692, 5.918, 13.827], [8.089, 6.135, 5.523], [7.242, 4.876, 6.169], [7.981, 1.799, 13.984], [4.308, 1.627, 9.715], [0.384, 9.916, 15.047], [6.336, 0.711, 5.267], [2.589, 4.572, 12.374], [2.421, 2.25, 13.068], [6.229, 2.314, 7.306], [5.582, 0.812, 14.494], [1.626, 1.921, 18.212], [0.662, 1.818, 6.78], [0.393, 9.435, 6.173], [3.767, 2.085, 8.241], [6.037, 2.273, 5.708], [2.039, 2.406, 6.204], [8.977, 3.139, 7.978], [6.831, 1.205, 8.307], [10.441, 9.882, 10.949], [0.237, 0.528, 5.874], [6.647, 10.227, 7.686], [4.456, 2.57, 5.568], [3.451, 2.866, 6.823], [6.931, 1.4, 15.182], [1.895, 8.942, 5.731], [2.677, 3.091, 11.734], [9.952, 2.892, 6.695], [6.951, 3.549, 5.197], [3.434, 4.455, 7.105], [9.718, 8.455, 5.58], [8.378, 7.651, 6.115], [4.084, 2.822, 10.882], [1.485, 2.953, 10.633], [3.227, 8.516, 6.586], [6.62, 2.944, 15.863], [8.964, 6.637, 14.57], [2.587, 10.131, 13.602], [3.613, 6.975, 6.258], [7.343, 6.882, 12.535], [3.465, 6.926, 10.983], [6.135, 9.835, 6.188], [5.953, 7.771, 10.403], [0.512, 7.299, 9.024], [8.482, 6.587, 10.152], [0.296, 9.447, 7.786], [5.799, 5.492, 6.563], [7.055, 6.668, 10.978], [1.373, 9.415, 10.291], [1.48, 0.19, 22.273], [5.315, 8.945, 21.794], [6.059, 5.104, 17.66], [0.112, 0.194, 23.746], [0.778, 7.218, 19.917], [9.317, 1.94, 23.374], [1.48, 7.191, 22.272], [9.317, 8.939, 23.376], [1.025, 5.132, 18.05], [9.335, 3.453, 19.461], [2.785, 0.392, 16.594], [6.259, 9.263, 17.901], [5.36, 7.194, 23.752], [5.218, 4.427, 15.728], [8.172, 0.19, 23.802], [5.247, 5.34, 19.532], [2.592, 1.94, 21.99], [10.319, 5.298, 19.625], [4.406, 8.151, 13.99], [6.636, 0.115, 20.163], [0.113, 7.193, 23.747], [8.172, 3.691, 23.801], [4.064, 8.939, 23.377], [6.729, 7.191, 22.278], [4.549, 3.6, 14.087], [0.065, 5.446, 21.789], [2.466, 3.796, 14.44], [7.84, 1.941, 21.99], [4.198, 3.392, 19.38], [6.076, 7.168, 19.994], [0.762, 0.859, 16.377], [1.48, 3.691, 22.273], [5.304, 9.045, 19.588], [8.171, 7.19, 23.803], [5.36, 0.192, 23.751], [7.841, 5.442, 21.989], [0.867, 2.465, 15.236], [5.614, 2.002, 19.739], [7.843, 8.94, 21.99], [5.361, 3.692, 23.752], [4.064, 5.44, 23.378], [6.483, 5.833, 14.903], [6.96, 1.97, 18.322], [4.065, 1.939, 23.379], [7.886, 0.12, 18.211], [6.577, 3.833, 20.171], [0.066, 8.945, 21.79], [5.314, 5.445, 21.795], [9.263, 0.351, 19.89], [0.112, 3.692, 23.745], [2.92, 3.691, 23.801], [9.706, 1.299, 17.582], [0.352, 6.886, 16.341], [0.024, 1.898, 19.579], [4.268, 0.518, 19.488], [6.729, 0.19, 22.279], [3.462, 8.629, 18.898], [1.32, 3.664, 20.168], [8.11, 4.474, 13.224], [2.92, 0.19, 23.801], [2.635, 10.451, 18.575], [0.065, 1.945, 21.788], [2.593, 8.941, 21.986], [3.474, 5.747, 18.693], [9.316, 5.44, 23.375], [6.728, 3.691, 22.278], [5.314, 1.946, 21.794], [2.537, 3.862, 18.346], [3.328, 3.706, 16.441], [2.919, 7.19, 23.8], [10.341, 9.099, 19.631], [2.592, 5.441, 21.988], [1.96, 7.221, 17.792], [3.085, 8.108, 16.119], [4.049, 9.177, 11.774], [9.452, 3.233, 14.46], [8.84, 8.805, 18.423], [7.927, 3.894, 17.91], [7.593, 0.371, 16.209], [1.742, 7.744, 13.796], [0.988, 9.344, 17.978], [0.544, 4.953, 14.314], [1.334, 0.156, 20.177], [8.687, 5.806, 18.7], [1.232, 6.319, 11.86], [6.19, 2.927, 12.502], [4.06, 10.009, 15.15], [7.587, 7.274, 17.13], [3.315, 5.76, 14.877], [9.203, 4.574, 16.101]]}, "structure_after_r2SCAN": {"cell_angstrom": [10.5, 10.5, 29.0], "elements": "O O Si Si O O O O O Si O O O Si Si Si O O Si O Si O O Si O Si O Si O O O O O O O Si Si O Si O Si Si Si O O O Si Si O Si O O O O Si O O Si O O O O O O Si O O O O O Si O Hf O O O O Hf Hf Hf O O O O O Hf O Hf O Hf O O O O Hf Hf O O Hf O O O Hf Hf Hf O O O O Hf O O Hf O O Hf Hf O O O O O O O O Hf O Hf O O O O Hf O O O Hf Hf O Hf O O Hf O Lu O Sr Lu O Lu O O O O O O Sr Sr Lu Sr O O", "tags": "010111000101001111101011001110110110000000100001010000011011101101010011221212221111212121112222121211121222112221121122122111121112122122211212111111111111111111", "positions_angstrom": [[4.548, 9.423, 6.238], [9.807, 3.423, 9.351], [1.286, 8.733, 8.848], [0.36, 2.224, 9.784], [0.177, 9.447, 12.437], [3.654, 0.352, 10.236], [8.358, 1.677, 8.409], [8.595, 7.397, 7.702], [8.01, 4.345, 7.514], [4.789, 6.665, 10.151], [7.079, 8.586, 5.749], [10.202, 1.007, 10.669], [4.397, 6.359, 8.625], [4.321, 5.8, 7.129], [3.259, 7.49, 14.624], [1.288, 9.484, 13.713], [9.322, 9.008, 10.073], [5.946, 5.543, 10.735], [10.171, 6.007, 15.285], [0.946, 1.65, 8.391], [9.334, 7.607, 9.162], [2.76, 8.645, 8.16], [5.988, 1.479, 9.674], [7.706, 6.12, 13.717], [8.089, 6.135, 5.523], [7.242, 4.876, 6.169], [8.03, 1.925, 13.699], [4.302, 1.654, 9.717], [0.438, 10.084, 14.92], [6.336, 0.711, 5.267], [2.592, 4.694, 12.22], [2.436, 2.37, 12.993], [6.229, 2.314, 7.306], [5.619, 0.956, 14.235], [1.604, 2.088, 18.016], [0.662, 1.818, 6.78], [0.393, 9.435, 6.173], [3.767, 2.085, 8.241], [6.037, 2.273, 5.708], [2.039, 2.406, 6.204], [8.977, 3.139, 7.978], [6.831, 1.205, 8.307], [10.44, 9.922, 10.923], [0.237, 0.528, 5.874], [6.647, 10.227, 7.686], [4.456, 2.57, 5.568], [3.451, 2.866, 6.823], [6.984, 1.538, 14.906], [1.895, 8.942, 5.731], [2.694, 3.19, 11.656], [9.952, 2.892, 6.695], [6.951, 3.549, 5.197], [3.434, 4.455, 7.105], [9.718, 8.455, 5.58], [8.378, 7.651, 6.115], [4.1, 2.902, 10.806], [1.504, 2.979, 10.568], [3.227, 8.516, 6.586], [6.709, 3.1, 15.557], [8.974, 6.842, 14.453], [2.692, 10.24, 13.519], [3.613, 6.975, 6.258], [7.336, 7.123, 12.456], [3.533, 7.141, 10.969], [6.135, 9.835, 6.188], [6.022, 7.849, 10.246], [0.512, 7.299, 9.024], [8.503, 6.58, 10.126], [0.296, 9.447, 7.786], [5.799, 5.492, 6.563], [7.077, 6.762, 10.924], [1.361, 9.47, 10.248], [1.465, 0.372, 22.055], [5.3, 9.126, 21.576], [6.054, 5.223, 17.459], [0.096, 0.376, 23.528], [0.753, 7.4, 19.699], [9.302, 2.122, 23.156], [1.464, 7.372, 22.054], [9.302, 9.12, 23.158], [1.018, 5.295, 17.855], [9.322, 3.636, 19.281], [2.804, 0.571, 16.436], [6.169, 9.483, 17.632], [5.345, 7.375, 23.534], [5.228, 4.563, 15.554], [8.156, 0.372, 23.584], [5.242, 5.502, 19.331], [2.577, 2.122, 21.772], [10.3, 5.476, 19.42], [4.52, 8.266, 13.968], [6.632, 0.292, 19.929], [0.097, 7.375, 23.529], [8.156, 3.872, 23.583], [4.049, 9.121, 23.159], [6.713, 7.372, 22.06], [4.547, 3.762, 13.913], [0.049, 5.628, 21.571], [2.461, 3.939, 14.327], [7.825, 2.122, 21.772], [4.183, 3.571, 19.208], [6.068, 7.349, 19.74], [0.771, 1.048, 16.226], [1.464, 3.872, 22.055], [5.289, 9.228, 19.372], [8.156, 7.371, 23.585], [5.345, 0.374, 23.533], [7.825, 5.623, 21.771], [0.845, 2.659, 15.084], [5.603, 2.177, 19.527], [7.827, 9.121, 21.772], [5.345, 3.874, 23.534], [4.049, 5.622, 23.16], [6.49, 5.994, 14.768], [6.897, 2.138, 18.058], [4.05, 2.121, 23.161], [7.859, 0.309, 17.977], [6.582, 4.0, 19.946], [0.05, 9.126, 21.572], [5.299, 5.627, 21.577], [9.234, 0.533, 19.647], [0.096, 3.873, 23.527], [2.904, 3.873, 23.583], [9.667, 1.531, 17.364], [0.432, 7.068, 16.14], [0.004, 2.079, 19.383], [4.259, 0.698, 19.286], [6.714, 0.371, 22.061], [3.426, 8.801, 18.767], [1.316, 3.836, 19.955], [8.13, 4.698, 13.064], [2.904, 0.372, 23.583], [2.617, 10.62, 18.412], [0.049, 2.127, 21.57], [2.578, 9.122, 21.768], [3.476, 5.91, 18.476], [9.301, 5.622, 23.157], [6.713, 3.872, 22.06], [5.298, 2.127, 21.576], [2.528, 4.03, 18.176], [3.348, 3.82, 16.271], [2.904, 7.372, 23.582], [10.294, 9.276, 19.414], [2.577, 5.622, 21.77], [1.961, 7.384, 17.666], [3.137, 8.261, 16.039], [4.341, 9.329, 11.815], [9.421, 3.406, 14.322], [8.775, 8.98, 18.22], [7.936, 4.046, 17.719], [7.629, 0.52, 15.951], [1.834, 7.884, 13.735], [0.95, 9.55, 17.784], [0.54, 5.139, 14.135], [1.303, 0.345, 19.975], [8.68, 5.983, 18.492], [1.273, 6.505, 11.836], [6.21, 3.144, 12.352], [4.17, 10.144, 15.124], [7.513, 7.435, 16.958], [3.363, 5.897, 14.774], [9.227, 4.774, 15.948]]}, "run_times": ["melt and quench of 2 cells with the learned potential PET-MAD, 64 runs (162 atoms): 1,963 to 6,374 s each on 4 vCPUs (AMD EPYC, Intel Xeon).", "r²SCAN relaxation, 128 runs (162 atoms): 132 to 959 s each on 16 vCPUs (AMD EPYC, Intel Xeon).", "HSE06 single point, 4 runs (162 atoms): 443 to 1,154 s each on 16 vCPUs (AMD EPYC, Intel Xeon)."]}